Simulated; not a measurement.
{"formula": "K2Cr2VS6", "space_group": "C2/m", "property": "refractive index and optical absorption", "method": {"name": "r²SCAN by independent particles, moved to HSE06's gap, without excitons, local fields, phonons or spin–orbit coupling", "program": "dft", "known_error": "Our tests don't cover a spectrum that fails its checks."}, "notes": ["HSE06 can open a false gap in a magnetic chalcogenide, pnictide or intermetallic compound of V, Cr, Fe, Co or Ni that is really a metal, or make a real gap far too wide: in one of our tests three times the measured one.", "Coordinates of k are in the reciprocal axes of the conventional cell.", "The remaining notes are on the crystal's structure and ground state.", "r²SCAN can choose the wrong magnetic order, or give one to a crystal that really has none."], "caution": "Some of these results are doubtful; see the notes after them.", "values": {"refractive_index_at_589_nm": null, "onset_of_direct_absorption_at_1_per_μm_eV": null}, "structure": {"cell": {"a": 6.132, "b": 10.495, "c": 7.651, "beta": 105.45}, "sites": [["K", "4g", 0, 0.1671, 0], ["Cr", "4h", 0, 0.3314, 0.5], ["V", "2c", 0, 0, 0.5], ["S", "4i", 0.2759, 0, 0.3236], ["S", "8j", 0.2278, 0.164, 0.6784]], "relaxed_in": "r²SCAN", "starting_structure": "a calculated one from the Alexandria database"}, "ground_state": {"method": "r²SCAN", "program": "dft", "energy_above_hull_meV_per_atom": 43, "magnetic_order": "ferromagnetic", "kind_of_order_is_decided_in_this_method": false}, "notes_on_the_results": {"notes": ["The unshifted direct gap is under 0.15 eV. The dipoles grow as one over that gap, and a shift doesn't shrink them, so the absorption near the edge can be far too high. So none of the figures in these notes is given as a value.", "Optical spectrum by independent particles, in the DFT code with r²SCAN, without excitons, local fields, phonons or spin–orbit coupling. Every transition is moved up by 0.81 eV, which makes the least direct gap 0.96 eV, as in HSE06. The band gap in HSE06 is 0.91 eV, and without phonons nothing is absorbed between the two.", "The transition across r²SCAN's least direct gap, at the zone-boundary point k = (0, 1, 0), is forbidden or nearly so: its Kane energy 2|p|²/m is under 0.01 eV. The first one at that point whose mean Kane energy is 1 eV or more lies 1.75 eV higher.", "Averaged over polarisations, absorption reaches 1 per μm (10⁴ cm⁻¹) at 1.01 eV, which is 0.09 eV above the band gap of 0.91 eV, and 10 per μm at 1.11 eV. At 589 nm (2.10 eV) it is 4.8 per μm.", "Some polarisation reaches 1 per μm at 1.00 eV, and at 1.51 eV all of them do, a spread of 0.51 eV. The first polarisation lies along a and the last perpendicular to the ab plane, 89° apart.", "Up to 8 eV, the mean ε₂, smoothed by 0.1 eV, has 5 peaks, of which the lowest in energy and the most prominent are 9.8 at 1.2 eV, 7.8 at 3.9 eV, 8.2 at 5.4 eV and 3.8 at 7.6 eV.", "With the ions held, the mean permittivity is 9.17 in the static limit, for a long-wave index of 3.03 and a birefringence of 1.066. At 589 nm the mean refractive index is 2.41 (2.32 along c, 2.38 along b and 2.54 perpendicular to the bc plane), with a birefringence of 0.218. That photon's energy lies above the direct gap, so the index there is the real part of a complex one, and can change fast with the wavelength. The mean index rises by 0.2176 from 656 to 486 nm, for an Abbe number of 6.6, which doesn't count, since the crystal absorbs at or near those wavelengths.", "Sunlight (AM1.5G) offers 52.1 mA/cm² above the band gap of 0.91 eV, of which a film 500 nm thick on a mirror, with no reflection at its front, absorbs 48.3. With only the radiative loss of a perfect absorber with that gap, the film's efficiency would be 27.8%.", "The shift exceeds the gap that it corrects, so the strength of the absorption near the edge is uncertain. In a magnet one shift for all transitions is crude, and those within an ion's own shell, which colour many such crystals, are missing.", "The remaining notes are on the crystal's structure and ground state.", "The magnetic order is undecided, since the lowest states are too close to rank with confidence.", "Calculated moments can open a gap as narrow as this crystal's in one that is really a metal, as r²SCAN's do in TaSe₂, though a real gap may also be wider."]}, "run_times": {"this_property": ["HSE06 single point with band energies, 3 runs (11 atoms, 30 k-points, spin-polarised): from 31 s (bands at 5 k-points) to 56 s (bands at 6 k-points) on 16 vCPUs (Intel Xeon), summing to 2.0 min.", "PBEsol+U single point, 6 runs (11 atoms, 12 k-points, spin-polarised): 9 to 30 s each on 4 vCPUs (Intel Xeon), summing to 2.1 min.", "PBEsol+U search for the lowest filling of the orbitals (11 atoms, 12 k-points, spin-polarised, light settings): 60 s on 4 vCPUs (Intel Xeon).", "r²SCAN single point with independent-particle optics (11 atoms, 8×8×8 k-mesh, 112 bands, k·p interpolation between the k-points, spin-polarised): 1.8 min on 16 vCPUs (Intel Xeon).", "r²SCAN single point with independent-particle optics (11 atoms, 8×8×8 k-mesh, 1 k-point for the optics, 29 empty bands, spin-polarised): 85 s on 16 vCPUs (Intel Xeon).", "Together these used 96 vCPU-minutes."]}}